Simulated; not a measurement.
{"formula": "MnH2P2O7", "space_group": "C2/c", "property": "effective masses", "method": {"name": "r²SCAN+U without spin–orbit coupling or phonons, as the bare bands' conductivity masses, averaged over each edge's carriers at 300 K", "program": "The DFT code and BoltzTraP2 26.3.1"}, "notes": ["A carrier's mass is the harmonic mean over directions.", "The distance to the next band is the least at one k-point, among the states within 0.1 eV of the edge.", "The moments are held in their order, which a real crystal may have lost at 300 K. Another order, even of nearly the same energy, can halve or double a heavy mass.", "Values are capped at 50 mₑ. A heavier mass is only rough, and the interpolation's noise can make it far too light.", "These masses can depend strongly on the U, and with the same U two codes differed by a quarter in one of our tests. Real carriers in such a crystal may hop as small polarons, which are left out.", "The remaining notes are on the crystal's structure and ground state.", "In our tests on oxides of divalent Mn or Ni, the gap in r²SCAN with a U was mostly too narrow, by up to 1.8 eV.", "r²SCAN+U can choose the wrong magnetic order, or give one to a crystal that really has none."], "caution": "Some of these results are doubtful; see the notes after them.", "values": {"electron_mass_mₑ": 0.51, "electron_masses_by_direction_mₑ": {"along b": 0.5, "at 5° from the normal to the bc plane": 0.51, "at 5° from c": 0.53}, "electron_density_of_states_mass_mₑ": 0.5, "effective_density_of_conduction_states_at_300_K_per_cm3": 8.9e+18, "distance_to_the_next_conduction_band_of_its_spin_eV": 0.58, "hole_mass_mₑ": 6.8, "hole_masses_by_direction_mₑ": {"at 16° from [10−1]": 2.3, "along b": "over 50", "along [101]": "over 50"}, "hole_density_of_states_mass_mₑ": 16, "effective_density_of_valence_states_at_300_K_per_cm3": 1.5e+21, "distance_to_the_next_valence_band_of_its_spin_eV": 0.0}, "structure": {"cell": {"a": 7.107, "b": 7.893, "c": 9.412, "beta": 101.03}, "sites": [["Mn", "4a", 0, 0, 0], ["H", "8f", 0.2016, 0.2947, 0.1417], ["P", "8f", 0.1686, 0.3774, 0.687], ["O", "4e", 0, 0.5303, 0.25], ["O", "8f", 0.0935, 0.2246, 0.6033], ["O", "8f", 0.1807, 0.1745, 0.1725], ["O", "8f", 0.2439, 0.0158, 0.8889]], "relaxed_in": "r²SCAN+U (U = 1.7 eV on Mn)", "starting_structure": "a calculated one from the Materials Project"}, "ground_state": {"method": "r²SCAN+U", "program": "dft", "energy_above_hull_meV_per_atom": 0, "magnetic_order": "antiferromagnetic"}, "notes_on_the_results": {"notes": ["Holes: 2.34 mₑ at 16° from [10−1], 120 along b and over 200 along [101], with a harmonic mean of 6.81. Their density-of-states mass, with all bands and valleys, is 15.5 mₑ. At the edge's own wavevector, the next band of its spin lies 0.11 eV lower. Among the states within 0.1 eV of the edge, that vertical distance falls to zero.", "The magnetic cell is twice as large as the crystal's primitive cell. That folds the bands, so the next band can be the same one, brought from another wavevector.", "A check of the slopes at some points suggests that the interpolation makes the holes about 10% too heavy."], "on_the_method": {"known_error": "We have no test on magnets or on bands as narrow as its holes', whose masses depend strongly on the functional and the U, and whose real carriers often hop as small polarons."}}, "run_times": {"this_property": ["r²SCAN+U single point with band energies, 5 runs (48 atoms, 72 k-points, spin-polarised): from 48 s (bands at 40 k-points) to 2.3 min (bands at 320 k-points) on 16 vCPUs (AMD EPYC), summing to 9.3 min.", "BoltzTraP2, band interpolation and Boltzmann transport (48 atoms, 6 bands, 511 irreducible k-points): 4 s on 4 vCPUs (AMD EPYC).", "Together these used 2.5 vCPU-hours."]}}